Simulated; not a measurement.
{"formula": "U2Co2In", "space_group": "P4/mbm", "property": "surface energy and work function", "of": {"face": "(1 0 0)", "termination": "U, with Co at 0.18 Å beneath it as cut"}, "method": {"name": "r²SCAN on a slab", "program": "dft", "known_error": "In our r²SCAN tests on four faces of Fe and Ni, work functions were 0.25 to 1.0 eV too low, and Fe's mean surface energy matched measurement; other magnets' are untested."}, "notes": ["The slab was started in the crystal's magnetic order, and no other was tried at the face.", "Its f electrons can settle in other orbitals than the crystal's, which isn't checked directly. In our tests that moved a metal's surface energy by about 0.1 J/m², and made an oxide's far too high.", "The surface stress is rough: in our test on one face of a metal, it went from 0.8 to 1.9 N/m with the mesh and the thickness.", "The moments are sizes, for each element's outermost atoms, however deep those lie. Each is within a sphere whose radius is about 0.4 of its atom's shortest bond, so a change in that bond at the face changes the value by that alone.", "The cut breaks 15.9 U–Co (2.69 Å), 15.9 U–In (3.26 Å) and 7.9 Co–In (2.88 Å) bonds per nm², for the two new faces together.", "The slab is bare and stoichiometric. A learned potential (PET-OMat) chose its cut and starting positions, from which r²SCAN relaxed it. A reconstruction may have been missed, and no other thickness was tried.", "The values leave out spin–orbit coupling.", "The remaining notes are on the crystal's structure and ground state.", "r²SCAN puts the magnetic metals Cr, Fe and Co too low in energy beside many of their compounds, so one that has been made can seem unstable, most of all where that element is among its competing phases.", "A partly filled 5f shell has several states in r²SCAN, and a calculation can end in one that is up to 0.1 eV per atom above the lowest, with another gap and another ranking of the magnetic orders. In our tests, r²SCAN's volumes for metals with moments on uranium ran from 4% too small to 7% too large.", "DFT can miss strong correlation in the 5f bands of uranium, so the real states at the Fermi level may be quite different.", "r²SCAN can give a metal moments that are too large, or that the real one lacks, and can choose the wrong order."], "caution": "Some of these results are doubtful; see the notes after them.", "values": {"surface_energy_J_per_m2": 1.52, "work_function_eV": 2.99, "tensile_surface_stress_averaged_over_directions_N_per_m": 0.6, "outer_atoms_move_out_from_slab_middle_A": {"U": -0.09}, "moment_within_spheres_of_topmost_atoms_μB": {"U": 2.44, "Co": 0.81}, "their_moment_within_spheres_in_the_crystal_μB": {"U": 1.89, "Co": 0.94}}, "structure": {"cell": {"a": 7.436, "c": 3.39}, "sites": [["U", "4g", 0.1625, 0.6625, 0], ["Co", "4h", 0.3615, 0.8615, 0.5], ["In", "2b", 0, 0, 0.5]], "relaxed_in": "r²SCAN", "starting_structure": "a calculated one from the Materials Project", "slab": {"atoms": 20, "thickness_A": 14.9, "surface_cell": {"a": 3.39, "b": 7.44, "gamma": 90.0}}}, "ground_state": {"method": "r²SCAN", "program": "dft", "energy_above_hull_meV_per_atom": 97, "magnetic_order": "ferrimagnetic"}, "notes_on_the_results": {"notes": ["Those differ slightly, which adds to the error of any difference between the runs, and can by itself fail a check.", "Another cut of this face, which the learned potential puts about as low or lower, wasn't calculated to the end or failed a check.", "The remaining notes are on the crystal's structure and ground state.", "The ground state's moments on uranium are the spins alone, without the orbital moments that spin–orbit coupling brings. The real moments on uranium, and their order, may be quite different, and in many such metals they vanish."]}, "run_times": {"this_property": ["The learned potential PET-OMat, first guess at the structure, which DFT may not use (10 atoms): 16 s on 4 vCPUs (Intel Xeon).", "The learned potential PET-OMat, screening and relaxations of candidate slabs, 3 runs (at most 96 atoms): from 64 s (1 face) to 3.2 min (10 faces) on 16 vCPUs (AMD EPYC), summing to 5.8 min.", "r²SCAN relaxation in a fixed cell (50 atoms, 20 k-points, spin-polarised, cell with vacuum, 10 steps): 12 min on 16 vCPUs (Intel Xeon).", "r²SCAN single point, 4 runs (spin-polarised): from 26 s (10 atoms, 1,152 k-points) to 8.9 min (50 atoms, 48 k-points, cell with vacuum) on 16 vCPUs, summing to 12 min.", "r²SCAN relaxation in a fixed cell, 3 runs (20 atoms, spin-polarised, cell with vacuum): from 21 min (55 k-points, 6 steps) to 47 min (44 k-points, 8 steps) on 16 vCPUs (Intel Xeon), summing to 96 min.", "r²SCAN single point (20 atoms, 128 k-points, spin-polarised, cell with vacuum): 15 min on 32 vCPUs (Intel Xeon).", "r²SCAN single point, 2 runs (20 atoms, 96 k-points, spin-polarised, cell with vacuum): 6.9 to 36 min each on 16 vCPUs.", "r²SCAN relaxation in a fixed cell, with its SCF unconverged, 2 runs (40 atoms, 33 k-points, spin-polarised, cell with vacuum): 29 min and 2.8 h (4 steps) on 16 vCPUs (Intel Xeon).", "r²SCAN relaxation in a fixed cell, out of memory (40 atoms, 33 k-points, spin-polarised, cell with vacuum): 2 s on 32 vCPUs (Intel Xeon).", "r²SCAN relaxation in a fixed cell, unfinished (40 atoms, 22 k-points, spin-polarised, cell with vacuum): 5.0 h on 16 vCPUs (Intel Xeon).", "Together these used 186 vCPU-hours.", "These runs were for 6 cuts of its faces together."]}}